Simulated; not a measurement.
{"material": "amorphous SnO₂", "defect": "Br in place of O", "method": "These results are calculated by density functional theory, in the hybrid HSE06 unless a key names another functional. The film is modelled by 6 periodic cells, with no surface, which were chosen from 8 for a low energy and a wide gap. First the learned potential PET-MAD-S 1.6 quenched them from the melt at about 60 K/ps, with springs to keep hot anions from pairing. r²SCAN then aged each by keeping whichever of over 100 local disturbances lowered it, and r²SCAN+rVV10 relaxed it to zero stress. Plain r²SCAN then relaxed its atoms once more. Each site is a random O atom of a cell. The film only relaxes about the defect, and isn't melted or annealed with it, so an impurity that was there during growth may be bonded otherwise. Our plane-wave PAW DFT code relaxed each charge at fixed volume and spin, first in r²SCAN (500 eV) from distorted starts and from the neighbouring charges' structures, and then in HSE06 (450 eV) from the best of those, at the k-point (¼, ¼, ¼), with Γ too for the band edges. Spin–orbit coupling and zero-point motion are left out. Charged cells have Kumagai and Oba's correction, and vertical levels that of Gake et al., both in our own code, with the film's dielectric constants from perturbation theory in r²SCAN, at Γ in one to three of its cells.", "known_error": "In our tests, mostly on vacancies, H and main-group guests in oxides and nitrides, a site's thermodynamic level in HSE06 moved by 0.05 eV in VASP at the same structures (root mean square), by 0.2 in a cell four times as large, and by 0.2 with 60% more starts, which moved a mean of six sites by 0.1. Most hardly moved, and a few by 1 eV or more. Those starts moved HSE06's vertical levels by 0.4 eV, and formation energies in both HSE06 and r²SCAN by 0.2, apart from two sites in Si₃N₄. Where we compared them, HSE06's gaps of such cells lay from about 1.5 eV under measured ones (SiO₂ and AlN) to about 1 over (Nb₂O₅), so whether a level near an edge is in a real film's gap isn't settled.", "check_against_measurements": "In HSE06, eleven vertical levels in amorphous oxides were 0.9 eV from measured absorption, photoemission and detrapping energies (root mean square), which misses our bar of 0.6, though an absorption also has the attraction that these leave out. The error in a change was 1.2 eV, against 2.1 for predicting none. HSE06's thermodynamic levels in two silicate glasses failed against redox potentials in melts: under 80% of pairs were in order, and changes were worse than predicting none. A melt compensates each charge and these cells don't, and the errors follow the defect's charge, by about 1 eV for each unit.", "definitions": "A level is the Fermi level at which two relaxed charges are equal in energy, whatever barrier lies between them. A vertical level keeps the atoms of its first charge, and has no attraction between electron and hole. Each method's edges are its own highest filled and lowest empty levels of the same cell with nothing added. They can be tail states, and they and the film's own traps can lie on the miscoordinated atoms that a fast quench leaves. U is the level at which a charge gains an electron less that at which it loses one. It is given only at sites where every carrier is on or beside the defect, so its mean needn't be the difference of the mean levels. A carrier counts as spread if under about half of it lies in a sphere of 15 atoms' volume. So small a cell can't hold a shallow, hydrogen-like state. A state with no unpaired electron is spin-restricted. Each method has its own state of each charge, which is the lowest that it found, except that one with a spread carrier has to be 0.7 eV lower to count, and one with a carrier trapped elsewhere 0.5 eV. Charges that weren't tried can be lower, as the film itself can trap further carriers. A bond is any contact within 0.45 Å of the covalent radii's sum that no third atom bridges at over 80°. Formation energies have the Fermi level at the method's own valence edge, and exchange atoms with solid Br₂ and O₂ molecules. They leave out what the glass itself gained, where undoing the defect shows a gain. An atom's spin or share is that in its Voronoi cell.", "charges_tried": ["+1", "0", "−1"], "site": "5 of 6", "place_angstrom": [0.28, 3.88, 10.77], "bonds_of_the_O_that_was_there_in_r2scan": "Sn at 2.05, Sn at 2.05, Sn at 2.06 Å", "the_host_cells_atoms_by_number_of_bonds_in_r2scan": {"O": {"2": 4, "3": 64, "4": 2}, "Sn": {"5": 5, "6": 27, "7": 3}}, "structure_before_relaxing_made_from_the_r2scan_host": {"lattice_angstrom": [[10.999, 0.039, -0.393], [0.041, 11.011, -0.173], [-0.396, -0.174, 11.246]], "positions_angstrom": {"O1": [5.16, 1.58, 5.37], "O2": [10.56, 9.31, 7.0], "O3": [10.29, 1.19, 9.83], "O4": [6.79, 6.01, 6.12], "O5": [5.64, 6.59, 3.9], "O6": [10.06, 11.08, 2.39], "O7": [3.19, 2.37, 7.11], "O8": [4.18, -0.29, 0.01], "O9": [5.4, 4.5, 10.66], "O10": [1.7, 9.64, 9.45], "O11": [12.05, 3.11, 1.48], "O12": [3.47, 4.23, 0.75], "O13": [0.71, -0.47, 5.61], "O14": [5.01, 7.01, 1.04], "O15": [10.18, 3.04, 3.73], "O16": [3.31, -0.36, 6.26], "O17": [2.47, 1.65, 10.65], "O18": [10.92, 8.22, 2.92], "O19": [6.05, 0.03, 3.62], "O20": [4.63, 1.61, 9.23], "O21": [2.58, 7.55, 3.49], "O22": [3.5, 5.84, 5.89], "O23": [7.61, 5.75, 9.21], "O24": [5.0, 4.12, 6.96], "O25": [7.13, 2.93, 7.79], "O26": [7.72, 1.89, 2.9], "O27": [1.8, 4.01, 5.3], "O28": [8.83, 4.14, 5.63], "O29": [1.65, 6.18, 11.36], "O30": [4.66, 9.42, 1.79], "O31": [8.1, 6.83, 0.45], "O32": [9.49, 3.71, 8.27], "O33": [7.95, 8.96, 8.23], "O34": [3.22, 4.44, 9.3], "O35": [4.24, 3.69, 3.84], "O36": [2.08, 5.08, 2.97], "O37": [7.77, 4.01, 1.56], "O38": [9.13, 8.02, 5.48], "O39": [1.6, 7.79, 5.93], "O40": [6.19, 11.22, 7.11], "O41": [0.93, 4.31, 7.7], "O42": [1.56, 1.57, 4.4], "O43": [6.83, 9.16, 5.61], "O44": [9.15, 0.39, 7.73], "O45": [7.7, 10.98, 0.9], "O46": [7.83, 8.57, 2.98], "O47": [0.97, 6.83, 8.59], "O48": [8.4, 6.04, 3.49], "O49": [4.33, 9.01, 4.5], "O50": [-0.01, 5.86, 5.43], "O51": [10.19, 6.53, 10.22], "O52": [1.21, 0.37, 1.1], "O53": [1.89, 8.91, 0.87], "O54": [4.59, 9.71, 8.84], "O55": [9.59, 6.15, 7.47], "O56": [-0.06, 1.91, 6.45], "O57": [7.27, 0.79, 9.9], "O58": [8.19, 2.99, 10.65], "O59": [1.47, 0.69, 8.34], "O60": [5.68, 2.21, 1.03], "O61": [6.97, 8.93, -0.85], "O62": [1.99, 10.18, 3.09], "O63": [9.65, 8.79, 0.7], "O64": [3.67, 1.5, 2.64], "O65": [10.3, 5.55, 1.67], "O66": [3.43, 7.5, 10.03], "O67": [6.59, 3.73, 4.27], "O68": [8.82, 11.02, 4.71], "O69": [10.29, 9.07, 9.7], "Sn70": [8.4, 3.98, 3.48], "Sn71": [6.51, 10.19, 8.89], "Sn72": [2.29, 9.3, 4.84], "Sn73": [1.85, 6.11, 4.68], "Sn74": [5.34, 10.54, 5.31], "Sn75": [7.97, 4.87, 7.37], "Sn76": [5.09, 8.84, -0.18], "Sn77": [0.31, 9.62, 1.94], "Sn78": [-0.17, 5.15, 9.22], "Sn79": [7.42, 7.38, 4.67], "Sn80": [8.59, 1.99, 8.88], "Sn81": [2.4, 3.07, 3.42], "Sn82": [10.82, 3.91, 5.6], "Sn83": [-0.12, -0.47, 9.06], "Sn84": [3.07, -0.22, 1.71], "Sn85": [10.83, 7.4, 6.47], "Sn86": [3.59, 5.68, 10.91], "Sn87": [5.25, 4.98, 5.13], "Sn88": [5.58, 2.09, 3.35], "Sn89": [7.99, 10.62, 2.82], "Sn90": [7.33, 4.84, 11.03], "Sn91": [1.1, 7.9, 10.33], "Sn92": [2.93, 4.38, 7.31], "Sn93": [3.11, 0.05, 9.41], "Sn94": [8.58, 7.84, 10.12], "Sn95": [8.66, 9.8, 6.38], "Sn96": [4.52, 3.03, -0.44], "Sn97": [9.34, 7.26, 2.1], "Sn98": [-0.47, 0.97, 4.65], "Sn99": [4.43, 7.76, 2.85], "Sn100": [1.85, 1.08, 6.4], "Sn101": [1.06, 2.13, 0.14], "Sn102": [5.31, 2.14, 7.32], "Sn103": [7.63, 1.91, 0.76], "Sn104": [12.01, 5.13, 0.87], "Br105": [0.28, 3.88, 10.77]}}, "gap_in_hse06_ev": 2.3, "gap_in_r2scan_ev": 1.23, "levels": [{"charges": "+1/0", "above_valence_edge_in_hse06_ev": 2.69, "below_conduction_edge_in_hse06_ev": -0.39, "above_valence_edge_in_r2scan_ev": 1.84, "notes_on_hse06": ["Here it lies above the conduction edge, so charge 0 is at best metastable.", "Here a carrier lies mainly on the film's atoms beyond the defect's first neighbours at charge 0, in a trap that the film has anyway or that the defect made."]}, {"charges": "0/−1", "above_valence_edge_in_hse06_ev": 2.62, "below_conduction_edge_in_hse06_ev": -0.32, "above_valence_edge_in_r2scan_ev": 1.87, "notes_on_hse06": ["Here it lies above the conduction edge, so charge −1 is at best metastable.", "Here a carrier lies mainly on the film's atoms beyond the defect's first neighbours at charge 0 and −1, in a trap that the film has anyway or that the defect made."]}, {"charges": "+1/−1", "above_valence_edge_in_hse06_ev": 2.65, "below_conduction_edge_in_hse06_ev": -0.35, "above_valence_edge_in_r2scan_ev": 1.85, "notes_on_hse06": ["Here it lies above the conduction edge, so charge −1 is at best metastable.", "Here a carrier lies mainly on the film's atoms beyond the defect's first neighbours at charge −1, in a trap that the film has anyway or that the defect made."]}], "states_in_hse06": [{"charge": "+1", "unpaired_electrons": 0, "lowest_of_the_charges_tried_at_fermi_levels": "throughout the gap", "formation_energy_in_r2scan_ev": 3.16, "correction_included_in_hse06_ev": 0.25, "bonds_of_the_added_Br": "Sn at 2.47, Sn at 2.52 Å", "other_minima": [{"uncorrected_energy_over_this_in_hse06_ev": 0.17, "unpaired_electrons": 0}], "unpaired_electrons_tried_in_either_method": [0], "starts": {"HSE06": 2, "r²SCAN": 8}, "largest_force_ev_per_angstrom": 0.033, "relaxed_positions_of_atoms_that_moved_over_0.15_angstrom": {"O3": [10.23, 0.93, 9.96], "O8": [4.26, -0.52, 0.03], "O9": [5.53, 4.38, 10.76], "O10": [1.63, 9.68, 9.64], "O11": [11.98, 3.16, 1.27], "O12": [3.55, 4.12, 0.62], "O17": [2.65, 1.33, 11.02], "O18": [10.89, 8.27, 3.08], "O22": [3.48, 5.84, 5.68], "O23": [7.55, 5.6, 9.09], "O24": [5.01, 4.12, 6.8], "O27": [1.74, 4.06, 5.12], "O29": [1.59, 6.01, 11.26], "O30": [4.74, 9.36, 1.92], "O31": [8.26, 6.87, 0.33], "O32": [9.47, 3.61, 8.14], "O33": [7.92, 9.09, 8.35], "O34": [3.47, 4.86, 9.02], "O36": [2.1, 5.07, 2.8], "O37": [8.01, 4.0, 1.47], "O41": [0.94, 4.71, 7.41], "O45": [7.91, 10.99, 0.91], "O47": [0.77, 6.87, 8.75], "O50": [-0.11, 5.92, 5.3], "O51": [10.03, 5.17, 10.57], "O52": [1.25, 0.23, 1.29], "O53": [1.93, 8.78, 0.99], "O54": [4.5, 9.73, 8.64], "O58": [8.31, 2.87, 10.62], "O60": [5.83, 2.1, 1.15], "O62": [2.14, 10.13, 3.17], "O63": [9.73, 8.83, 0.82], "O65": [10.41, 5.69, 2.04], "O69": [10.29, 8.76, 9.71], "Sn71": [6.36, 10.25, 8.84], "Sn73": [1.73, 6.09, 4.54], "Sn76": [5.13, 8.69, 0.02], "Sn77": [0.42, 9.58, 2.11], "Sn78": [-0.28, 5.14, 9.11], "Sn90": [7.58, 4.8, 10.9], "Sn91": [1.33, 7.87, 10.4], "Sn92": [2.98, 4.54, 7.18], "Sn94": [8.44, 8.22, 10.3], "Sn96": [4.71, 2.86, -0.29], "Sn101": [1.09, 1.82, 0.21], "Sn103": [7.8, 1.91, 0.81], "Sn104": [11.81, 5.17, 0.84], "Br105": [1.25, 3.2, 9.62]}}, {"charge": "0", "unpaired_electrons": 1, "carriers": "some trapped elsewhere in the film", "formation_energy_in_r2scan_ev": 4.99, "bonds_of_the_added_Br": "Sn at 2.50, Sn at 2.52 Å", "atoms_with_most_spin": [{"atom": "Sn94", "spin": 0.37, "from_the_added_atom_angstrom": 6.1, "bonds": "O at 2.11, O at 2.13, O at 2.16, O at 2.22, O at 2.38 Å"}, {"atom": "O69", "spin": 0.11, "from_the_added_atom_angstrom": 5.7, "bonds": "Sn at 2.09, Sn at 2.13, Sn at 2.16 Å"}], "other_minima": [{"uncorrected_energy_over_this_in_hse06_ev": 0.07, "unpaired_electrons": 1}], "unpaired_electrons_tried_in_either_method": [1], "starts": {"HSE06": 4, "r²SCAN": 13}, "largest_force_ev_per_angstrom": 0.017, "relaxed_positions_of_atoms_that_moved_over_0.15_angstrom": {"O3": [10.23, 0.96, 9.96], "O6": [10.14, 10.98, 2.5], "O7": [3.1, 2.62, 6.99], "O8": [4.27, -0.5, 0.05], "O9": [5.48, 4.37, 10.78], "O11": [11.94, 3.16, 1.27], "O12": [3.49, 4.14, 0.57], "O17": [2.64, 1.34, 11.0], "O18": [10.93, 8.14, 3.08], "O20": [4.49, 1.68, 9.19], "O22": [3.52, 5.87, 5.71], "O23": [7.48, 5.56, 9.13], "O27": [1.51, 4.32, 4.84], "O29": [1.59, 6.06, 11.14], "O30": [4.72, 9.33, 1.93], "O33": [7.91, 9.17, 8.2], "O34": [3.47, 4.89, 9.02], "O36": [2.2, 5.18, 2.6], "O37": [8.04, 3.96, 1.5], "O39": [1.46, 7.71, 5.86], "O41": [0.93, 4.71, 7.37], "O45": [7.92, 10.98, 0.94], "O47": [0.74, 6.91, 8.72], "O50": [-0.37, 5.95, 5.35], "O51": [10.04, 5.22, 10.58], "O52": [1.25, 0.21, 1.28], "O53": [1.97, 8.79, 0.98], "O54": [4.53, 9.75, 8.64], "O56": [0.02, 2.04, 6.43], "O58": [8.3, 2.88, 10.63], "O60": [5.81, 2.11, 1.13], "O62": [2.09, 10.13, 3.19], "O63": [9.82, 8.69, 0.8], "O65": [10.68, 5.79, 2.12], "O69": [10.39, 8.92, 9.74], "Sn72": [2.29, 9.27, 4.98], "Sn73": [1.13, 6.28, 4.06], "Sn75": [7.86, 4.78, 7.31], "Sn76": [5.16, 8.71, 0.01], "Sn77": [0.42, 9.53, 2.1], "Sn78": [-0.29, 5.16, 9.08], "Sn81": [2.33, 3.21, 3.32], "Sn82": [10.78, 4.0, 5.47], "Sn90": [7.49, 4.77, 10.94], "Sn91": [1.33, 7.94, 10.36], "Sn92": [2.99, 4.67, 7.17], "Sn94": [8.52, 8.03, 10.2], "Sn96": [4.67, 2.87, -0.3], "Sn99": [4.32, 7.69, 2.93], "Sn101": [1.09, 1.81, 0.22], "Sn103": [7.77, 1.89, 0.81], "Sn104": [11.89, 5.14, 0.7], "Br105": [1.23, 3.23, 9.62]}}, {"charge": "−1", "unpaired_electrons": 0, "carriers": "some trapped elsewhere in the film", "formation_energy_in_r2scan_ev": 6.86, "correction_included_in_hse06_ev": -0.03, "bonds_of_the_added_Br": "Sn at 2.50, Sn at 2.52 Å", "trapped_pairs": [{"what": "a pair of electrons", "mainly_on": [{"atom": "Sn94", "share": 0.34, "from_the_added_atom_angstrom": 5.9, "bonds": "O at 2.20, O at 2.27, O at 2.31, O at 2.40, O at 2.47 Å"}, {"atom": "O69", "share": 0.11, "from_the_added_atom_angstrom": 5.6, "bonds": "Sn at 2.02, Sn at 2.10, Sn at 2.27 Å"}]}], "other_minima": [{"uncorrected_energy_over_this_in_hse06_ev": 0.73, "unpaired_electrons": 2, "carriers": "some away from the defect"}], "unpaired_electrons_tried_in_either_method": [0, 2], "starts": {"HSE06": 3, "r²SCAN": 20}, "largest_force_ev_per_angstrom": 0.024, "relaxed_positions_of_atoms_that_moved_over_0.15_angstrom": {"O3": [10.26, 1.02, 9.96], "O6": [10.16, 10.97, 2.52], "O7": [3.12, 2.64, 6.99], "O8": [4.26, -0.5, 0.05], "O9": [5.46, 4.39, 10.83], "O10": [1.81, 9.64, 9.34], "O11": [11.95, 3.17, 1.29], "O12": [3.47, 4.16, 0.59], "O17": [2.64, 1.36, 11.0], "O18": [10.96, 8.13, 3.11], "O20": [4.5, 1.72, 9.2], "O22": [3.54, 5.87, 5.73], "O23": [7.43, 5.45, 9.12], "O27": [1.51, 4.33, 4.85], "O29": [1.59, 6.12, 11.17], "O30": [4.75, 9.36, 1.95], "O31": [8.12, 6.69, 0.58], "O33": [7.91, 9.22, 8.12], "O34": [3.48, 4.91, 9.04], "O36": [2.21, 5.2, 2.61], "O37": [8.04, 3.92, 1.53], "O39": [1.47, 7.72, 5.89], "O41": [0.94, 4.74, 7.39], "O44": [9.3, 0.48, 7.69], "O45": [7.93, 10.98, 0.95], "O47": [0.69, 6.93, 8.76], "O50": [-0.36, 5.96, 5.38], "O51": [10.03, 5.18, 10.61], "O52": [1.25, 0.23, 1.3], "O53": [2.06, 8.85, 0.99], "O54": [4.56, 9.79, 8.61], "O55": [9.43, 6.16, 7.45], "O56": [0.03, 2.06, 6.43], "O60": [5.81, 2.11, 1.13], "O62": [2.08, 10.14, 3.21], "O63": [9.89, 8.62, 0.81], "O65": [10.69, 5.77, 2.15], "O69": [10.54, 9.1, 9.84], "Sn72": [2.28, 9.28, 5.0], "Sn73": [1.12, 6.3, 4.07], "Sn75": [7.85, 4.75, 7.31], "Sn76": [5.18, 8.72, 0.02], "Sn77": [0.43, 9.52, 2.09], "Sn78": [-0.33, 5.18, 9.11], "Sn81": [2.34, 3.23, 3.33], "Sn82": [10.79, 4.01, 5.49], "Sn90": [7.48, 4.77, 10.97], "Sn91": [1.36, 8.01, 10.36], "Sn92": [3.0, 4.68, 7.19], "Sn96": [4.66, 2.89, -0.28], "Sn99": [4.33, 7.71, 2.95], "Sn101": [1.1, 1.83, 0.23], "Sn103": [7.78, 1.89, 0.82], "Sn104": [11.9, 5.15, 0.71], "Br105": [1.24, 3.28, 9.65]}}]}